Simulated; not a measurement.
{"formula": "LaY3Sc4O12", "space_group": "Pm", "property": "refractive index and optical absorption", "method": {"name": "r²SCAN by independent particles, moved to HSE06's gap, without excitons, local fields, phonons or spin–orbit coupling", "program": "dft", "known_error": "In our tests on 54 crystals with direct gaps over 1.2 eV, it missed the refractive index measured below the gap by 3% on average, while Abbe numbers were about a quarter too high, and absorption near the edge was often only half the measured."}, "notes": ["r²SCAN misplaces the f levels of La, so the transitions from or to them are unreliable.", "The onsets share the error of HSE06's gap. In our tests on 19 crystals other than halides to which it gave over 6 eV, HSE06 missed the measured gap, mostly an edge of absorption, by 0.65 eV on average, and was usually too narrow.", "The remaining notes are on the crystal's structure and ground state.", "The gap in r²SCAN is typically 20 to 30% too narrow, by our tests."], "values": {"refractive_index_at_long_wavelengths": 2.0, "electronic_permittivity": 4.01, "refractive_index_at_589_nm": 2.04, "refractive_index_at_589_nm_by_polarisation": {"along b": 2.01, "at 21° from c": 2.05, "at 21° from a": 2.06}, "birefringence_at_long_wavelengths": 0.046, "birefringence_at_589_nm": 0.049, "abbe_number": 44, "onset_of_direct_absorption_at_1_per_μm_eV": 6.25, "onset_above_band_gap_eV": 0.11, "onset_of_direct_absorption_at_10_per_μm_eV": 6.54, "direct_absorption_at_589_nm_per_μm": 0, "efficiency_of_an_ideal_solar_cell_0.5_μm_thick_by_direct_absorption_percent": 0.0}, "structure": {"cell": {"a": 5.485, "b": 7.959, "c": 5.741, "beta": 90.03}, "sites": [["La", "1a", -0.0026, 0, -0.0031], ["Y", "1a", 0.4645, 0, 0.5071], ["Y", "1b", 0.5029, 0.5, 0.3874], ["Y", "1b", 0.9655, 0.5, 0.8802], ["Sc", "2c", 0.4833, 0.255, 0.9462], ["Sc", "2c", 0.9872, 0.2538, 0.4437], ["O", "1a", 0.5825, 0, 0.8931], ["O", "1a", 0.8588, 0, 0.4116], ["O", "1b", 0.115, 0.5, 0.5], ["O", "1b", 0.3539, 0.5, 0.0059], ["O", "2c", 0.1847, 0.1944, 0.7431], ["O", "2c", 0.3008, 0.1888, 0.2579], ["O", "2c", 0.6844, 0.3206, 0.645], ["O", "2c", 0.7941, 0.3178, 0.139]], "relaxed_in": "r²SCAN", "starting_structure": "a calculated one from the Materials Project"}, "ground_state": {"method": "r²SCAN", "program": "dft", "energy_above_hull_meV_per_atom": 20, "magnetic_order": "none"}, "notes_on_the_results": {"notes": ["Every transition is moved up by 1.30 eV, which makes the least direct gap 6.14 eV, as in HSE06. That is also its band gap.", "The transition across r²SCAN's least direct gap, at Γ, is weak: its Kane energy 2|p|²/m is 0.28 eV, as a mean over polarisations. The first transition at that point whose mean Kane energy is 1 eV or more lies 0.66 eV higher.", "Some polarisation reaches 1 per μm at 6.18 eV, and at 6.39 eV all of them do, a spread of 0.21 eV. The first polarisation lies nearly perpendicular to the ab plane and the last along a, 88° apart.", "Up to 13 eV, the mean ε₂, smoothed, has a peak of 7.0 at 9.8 eV."]}, "run_times": {"this_property": ["HSE06 single point with band energies (20 atoms, 24 k-points, bands at 4 k-points): 22 s on 16 vCPUs (AMD EPYC).", "r²SCAN single point with independent-particle optics, 2 runs (20 atoms, 72 k-points): 63 s (1 k-point for the optics, 84 empty bands) and 11 min (103 empty bands) on 4 vCPUs (AMD EPYC).", "Together these used 56 vCPU-minutes."]}}